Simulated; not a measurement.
{"formula": "Mn6O7F5", "space_group": "C2", "property": "relaxed structure and formation energy", "method": {"name": "r²SCAN+U (U = 1.7 eV on Mn)", "program": "dft", "known_error": "On oxides and halides with a U in our tests, it missed measured formation enthalpies by 0.03 eV per atom and volumes by 1% on average. Its competing phases and elements may have used any of our builds. Put on one zero, their energies agreed within 0.13 meV per atom in nine of ten, but about one magnetic run in fifty ended in another state."}, "notes": ["A learned potential took the relaxation's first steps, and DFT finished it. No distortion of lower symmetry was looked for, except any that an order of spins or orbitals brings, so the crystal may be unstable against one.", "The hull is built from a list of measured and predicted phases of these elements, in the same method. Most of those were relaxed by a learned potential and then loosely by DFT, which in a few left the potential's cell as it was.", "The energies of the metals with a U, and of O₂, F₂ and Cl₂, each have a shift that is fitted to measured formation enthalpies.", "In our tests on fluorides of Cr and Co, the method favoured the metal's higher valence by about 0.2 eV per metal atom, which bears on the energy above the hull.", "A label such as Mn1 counts that element's sites, in the structure's order.", "The formation energy is relative to Mn's fitted energy, O₂'s fitted energy and F₂'s fitted energy.", "Its gap is called direct or indirect in the zone of the magnetic cell, which is twice as large as the crystal's primitive cell and folds its bands.", "In our tests on oxides, the gap in r²SCAN with a U missed measured ones by 0.5 eV on average, and was about as often too wide as too narrow.", "r²SCAN+U can choose the wrong magnetic order, or give one to a crystal that really has none."], "caution": "Some of these results are doubtful; see the notes after them.", "values": {"formation_energy_eV_per_atom": -2.256, "energy_above_hull_meV_per_atom": 45, "band_gap_eV": 1.1, "gap_is_direct": true, "least_direct_gap_eV": 1.1, "density_g_per_cm3": 4.61, "volume_Å3_per_atom": 10.73, "magnetic_order": "antiferromagnetic", "kind_of_order_is_decided_in_this_method": true, "net_moment_μB_per_formula_unit": 0.0, "dimensions_of_bonding": 3, "is_polar": true, "nearest_neighbours_Å": {"Mn–O": 1.83, "Mn–F": 1.88}, "neighbours": {"Mn1 and Mn3": "3 O at 1.83 to 1.93 Å and 3 F at 1.94 to 2.19 Å [MnO₃F₃ octahedron, uneven bonds, angles 83 to 106°]", "Mn2": "4 O (2 at 1.87 and 2 at 1.89 Å) and 2 F at 1.88 Å [MnO₄F₂ octahedron, angles 81 to 100°]", "Mn4": "4 O (1 at 1.89, 2 at 1.93 and 1 at 2.09 Å) and 2 F at 2.07 and 2.31 Å [MnO₄F₂ octahedron, uneven bonds, angles 74 to 105°]", "O1, O2 and O3": "3 Mn at 1.86 to 1.93 Å", "O4": "3 Mn (1 at 1.83, 1 at 1.88 and 1 at 2.09 Å)", "F1": "3 Mn (1 at 2.00 and 2 at 2.07 Å)", "F2": "3 Mn (1 at 1.94, 1 at 2.10 and 1 at 2.31 Å)", "F3": "3 Mn (1 at 1.88, 1 at 2.16 and 1 at 2.19 Å)"}, "shortest_distances_of_other_pairs_Å": {"Mn–Mn": 2.91}, "lowest_mixture_of_other_formulas": [{"formula": "MnO2", "space_group": "P4_2/mnm", "share_of_atoms": 0.583, "formation_energy_eV_per_atom": -1.836, "structure_is_from": "the Materials Project"}, {"formula": "MnF2", "space_group": "P4_2/mnm", "share_of_atoms": 0.417, "formation_energy_eV_per_atom": -2.953, "structure_is_from": "the Materials Project"}], "energy_above_that_mixture_meV_per_atom": 45}, "structure": {"cell": {"a": 9.184, "b": 6.28, "c": 7.443, "beta": 115.84}, "sites": [["Mn", "2a", 0, 0, 0], ["Mn", "2b", 0, 0.034, 0.5], ["Mn", "4c", 0.1667, 0.5311, 0.6743], ["Mn", "4c", 0.186, 0.5299, 0.1554], ["O", "2a", 0, 0.7037, 0], ["O", "4c", 0.158, 0.2265, 0.6631], ["O", "4c", 0.1579, 0.8387, 0.6678], ["O", "4c", 0.2195, 0.0199, 0.0537], ["F", "2a", 0, 0.3182, 0], ["F", "4c", 0.0788, 0.5306, 0.3851], ["F", "4c", 0.0931, 0.0338, 0.3193]], "relaxed_in": "r²SCAN+U (U = 1.7 eV on Mn)", "before_relaxation": {"source": "a calculated one from the Materials Project", "space_group": "C2", "cell": {"a": 9.268, "b": 6.4, "c": 7.577, "beta": 115.21}, "sites": [["Mn", "2a", 0, 0, 0], ["Mn", "2b", 0, 0.0307, 0.5], ["Mn", "4c", 0.1663, 0.5295, 0.6788], ["Mn", "4c", 0.1861, 0.5299, 0.1552], ["O", "2a", 0, 0.7021, 0], ["O", "4c", 0.1636, 0.2258, 0.6682], ["O", "4c", 0.1639, 0.8355, 0.6693], ["O", "4c", 0.2218, 0.0208, 0.0434], ["F", "2a", 0, 0.3209, 0], ["F", "4c", 0.076, 0.5273, 0.3833], ["F", "4c", 0.0982, 0.0293, 0.3019]]}}, "notes_on_the_results": {"notes": ["Through their 3 O and 3 F, Mn1 and Mn3 each share edges with 2 Mn, and corners with 8 Mn (Mn–O/F–Mn 124 to 139°). Through their 4 O and 2 F, Mn2 and Mn4 each share edges with 2 Mn, and corners with 8 Mn (Mn–O/F–Mn 124 to 139°).", "Another structure of this formula, one from the Materials Project in space group Cm, lies 18 meV per atom below the crystal. That structure has a formation energy of −2.275 eV per atom and 11.0 Å³ per atom, and is listed with 18 atoms in its primitive cell. On its own mesh of k-points, that structure's gap is 1.6 eV in r²SCAN+U (a full calculation may find another magnetic order, and a gap that differs by about 1 eV).", "Occupations of the d shells' natural orbitals, out of 1 for each spin, with U = 1.7 eV on Mn: Mn1, majority 1.00, 0.99 × 2, 0.96, 0.47 and minority 0.25, 0.11 × 2, 0.07, 0.06; Mn2, majority 0.99 × 3, 0.48, 0.43 and minority 0.34, 0.25, 0.17, 0.15, 0.13; Mn3, majority 0.99 × 3, 0.96, 0.45 and minority 0.25, 0.12, 0.10, 0.07 × 2; Mn4, majority 0.99 × 3, 0.98, 0.47 and minority 0.22, 0.13, 0.08, 0.06, 0.05.", "The electrons with a U may settle in several states, and this is the lowest that a search found in this cell."]}, "run_times": {"relaxation_and_ground_state": ["The learned potential PET-OMat, first guess at the structure, which DFT may not use (18 atoms): 10 s on 4 vCPUs (Intel Xeon).", "r²SCAN+U single point, 6 runs (18 atoms, 48 k-points, spin-polarised): 35 to 55 s each on 4 vCPUs (Intel Xeon), summing to 4.8 min.", "r²SCAN+U single point, 36 runs (spin-polarised): from 11 s (36 atoms, 18 k-points, light settings) to 84 s (36 atoms, 50 k-points, light settings) on 16 vCPUs, summing to 13 min.", "r²SCAN+U search for the lowest filling of the orbitals, 2 runs (spin-polarised, light settings): 49 s (18 atoms, 16 k-points) and 57 s (36 atoms, 8 k-points) on 4 vCPUs (Intel Xeon).", "r²SCAN+U relaxation, 3 runs (spin-polarised): from 37 s (18 atoms, 100 k-points, 7 steps) to 47 s (18 atoms, 100 k-points, 8 steps) on 16 vCPUs (Intel Xeon), summing to 2.1 min.", "r²SCAN+U single point with band energies, 2 runs (36 atoms, 96 k-points, spin-polarised): 61 s (bands at 70 k-points) and 74 s (bands at 21 k-points) on 16 vCPUs.", "Together these used 5.0 vCPU-hours."]}}